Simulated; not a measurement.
{"formula": "C11H12F2N4O3", "space_group": "P2_1", "property": "electric field gradients and quadrupole couplings", "method": {"name": "r²SCAN+rVV10", "program": "dft", "known_error": "In our tests on 74 crystals, 83 quadrupole couplings of various elements lay typically 10% from the measured ones, and within 25% four times in five, though small ones can be far off."}, "notes": ["The gradients are for atoms at rest. Vzz is the tensor's principal value of largest size. A coupling is the size of eQVzz/h, for the isotope's tabulated quadrupole moment Q (Stone, IAEA, INDC(NDS)-0833, 2021). A site's number counts its element's sites in the structure's order.", "Our tests had no ²H, and no ¹⁴N in a molecule. Where water or a CH₃, NH₃ or NH₄ group turns, a measured coupling is an average, and can be far smaller.", "The remaining notes are on the crystal's structure and ground state.", "In a crystal of molecules, the gap in r²SCAN+rVV10 was typically 35 to 45% narrower than by G₀W₀ in our tests."], "caution": "Some of these results are doubtful; see the notes after them.", "values": {"sites": {"C1": {"Vzz_1e21_V_per_m2": -3.66, "asymmetry": 0.75}, "C2": {"Vzz_1e21_V_per_m2": 2.65, "asymmetry": 0.9}, "C3": {"Vzz_1e21_V_per_m2": 3.17, "asymmetry": 0.29}, "C4": {"Vzz_1e21_V_per_m2": 5.17, "asymmetry": 0.18}, "C5": {"Vzz_1e21_V_per_m2": -1.95, "asymmetry": 0.42}, "C6": {"Vzz_1e21_V_per_m2": 3.98, "asymmetry": 0.12}, "C7": {"Vzz_1e21_V_per_m2": 2.71, "asymmetry": 0.52}, "C8": {"Vzz_1e21_V_per_m2": -0.55, "asymmetry": 0.7}, "C9": {"Vzz_1e21_V_per_m2": 2.15, "asymmetry": 0.66}, "C10": {"Vzz_1e21_V_per_m2": 3.67, "asymmetry": 0.32}, "C11": {"Vzz_1e21_V_per_m2": 4.05, "asymmetry": 0.48}, "H1": {"Vzz_1e21_V_per_m2": 2.04, "asymmetry": 0.24, "isotope": "2H", "quadrupole_coupling_size_MHz": 0.141, "highest_NQR_line_MHz": 0.114}, "H2": {"Vzz_1e21_V_per_m2": 2.57, "asymmetry": 0.04, "isotope": "2H", "quadrupole_coupling_size_MHz": 0.177, "highest_NQR_line_MHz": 0.135}, "H3": {"Vzz_1e21_V_per_m2": 2.56, "asymmetry": 0.03, "isotope": "2H", "quadrupole_coupling_size_MHz": 0.177, "highest_NQR_line_MHz": 0.134}, "H4": {"Vzz_1e21_V_per_m2": 2.8, "asymmetry": 0.09, "isotope": "2H", "quadrupole_coupling_size_MHz": 0.194, "highest_NQR_line_MHz": 0.15}, "H5": {"Vzz_1e21_V_per_m2": 2.42, "asymmetry": 0.07, "isotope": "2H", "quadrupole_coupling_size_MHz": 0.167, "highest_NQR_line_MHz": 0.128}, "H6": {"Vzz_1e21_V_per_m2": 2.58, "asymmetry": 0.08, "isotope": "2H", "quadrupole_coupling_size_MHz": 0.178, "highest_NQR_line_MHz": 0.137}, "H7": {"Vzz_1e21_V_per_m2": 2.58, "asymmetry": 0.08, "isotope": "2H", "quadrupole_coupling_size_MHz": 0.178, "highest_NQR_line_MHz": 0.137}, "H8": {"Vzz_1e21_V_per_m2": 2.99, "asymmetry": 0.16, "isotope": "2H", "quadrupole_coupling_size_MHz": 0.207, "highest_NQR_line_MHz": 0.164}, "H9": {"Vzz_1e21_V_per_m2": 3.15, "asymmetry": 0.17, "isotope": "2H", "quadrupole_coupling_size_MHz": 0.217, "highest_NQR_line_MHz": 0.172}, "H10": {"Vzz_1e21_V_per_m2": 2.93, "asymmetry": 0.11, "isotope": "2H", "quadrupole_coupling_size_MHz": 0.203, "highest_NQR_line_MHz": 0.157}, "H11": {"Vzz_1e21_V_per_m2": 3.73, "asymmetry": 0.15, "isotope": "2H", "quadrupole_coupling_size_MHz": 0.258, "highest_NQR_line_MHz": 0.203}, "H12": {"Vzz_1e21_V_per_m2": 2.66, "asymmetry": 0.08, "isotope": "2H", "quadrupole_coupling_size_MHz": 0.184, "highest_NQR_line_MHz": 0.141}, "O1": {"Vzz_1e21_V_per_m2": 15.5, "asymmetry": 0.85, "isotope": "17O", "quadrupole_coupling_size_MHz": 9.59, "highest_NQR_line_MHz": 2.6}, "O2": {"Vzz_1e21_V_per_m2": -18.5, "asymmetry": 0.93, "isotope": "17O", "quadrupole_coupling_size_MHz": 11.4, "highest_NQR_line_MHz": 3.06}, "O3": {"Vzz_1e21_V_per_m2": 15.5, "asymmetry": 0.98, "isotope": "17O", "quadrupole_coupling_size_MHz": 9.61, "highest_NQR_line_MHz": 2.55}, "N1": {"Vzz_1e21_V_per_m2": -7.72, "asymmetry": 0.14, "Vzz_axis": "at 55° to its shortest bond (to C)", "isotope": "14N", "quadrupole_coupling_size_MHz": 3.82, "highest_NQR_line_MHz": 3.0}, "N2": {"Vzz_1e21_V_per_m2": -5.97, "asymmetry": 0.6, "Vzz_axis": "along c", "isotope": "14N", "quadrupole_coupling_size_MHz": 2.95, "highest_NQR_line_MHz": 2.66}, "N3": {"Vzz_1e21_V_per_m2": -7.57, "asymmetry": 0.12, "Vzz_axis": "at 88° to its shortest bond (to C)", "isotope": "14N", "quadrupole_coupling_size_MHz": 3.74, "highest_NQR_line_MHz": 2.92}, "N4": {"Vzz_1e21_V_per_m2": -7.52, "asymmetry": 0.28, "Vzz_axis": "at 84° to the line to its nearest atom, an H", "isotope": "14N", "quadrupole_coupling_size_MHz": 3.72, "highest_NQR_line_MHz": 3.05}, "F1": {"Vzz_1e21_V_per_m2": 28.6, "asymmetry": 0.03}, "F2": {"Vzz_1e21_V_per_m2": 28.5, "asymmetry": 0.09}}}, "structure": {"cell": {"a": 5.542, "b": 9.627, "c": 10.852, "beta": 98.56}, "sites": [["C", "2a", 0.0156, 0, 0.2112], ["C", "2a", 0.0569, 0.497, 0.1826], ["C", "2a", 0.0391, 0.9523, 0.4318], ["C", "2a", 0.1119, 0.4212, 0.6927], ["C", "2a", 0.1006, 0.9244, 0.0052], ["C", "2a", 0.1401, 0.0958, 0.4086], ["C", "2a", 0.2642, 0.8402, 0.8281], ["C", "2a", 0.2709, 0.839, 0.9582], ["C", "2a", 0.3292, 0.8224, 0.169], ["C", "2a", 0.3691, 0.1286, 0.4973], ["C", "2a", 0.4109, 0.7764, 0.0637], ["H", "2a", -0.0005, 0.4349, 0.3872], ["H", "2a", -0.0015, 0.1744, 0.4155], ["H", "2a", 0.1151, 0.5617, 0.8513], ["H", "2a", 0.1869, 0.5594, 0.2438], ["H", "2a", 0.1903, 0.8774, 0.4482], ["H", "2a", 0.2981, 0.4601, 0.6953], ["H", "2a", 0.3275, 0.1149, 0.5925], ["H", "2a", 0.3282, 0.3313, 0.4815], ["H", "2a", 0.4276, 0.7769, 0.6783], ["H", "2a", 0.3863, 0.7969, 0.2656], ["H", "2a", 0.4459, 0.2117, 0.1802], ["H", "2a", 0.5125, 0.0552, 0.4832], ["O", "2a", 0.1041, 0.4489, 0.4718], ["O", "2a", 0.1914, 0.0885, 0.2829], ["O", "2a", 0.463, 0.264, 0.4818], ["N", "2a", 0.067, 0.5043, 0.0621], ["N", "2a", 0.0968, 0.9212, 0.7597], ["N", "2a", 0.1364, 0.9138, 0.1322], ["N", "2a", 0.4126, 0.7618, 0.7699], ["F", "2a", 0.1277, 0.2796, 0.7166], ["F", "2a", 0.411, 0.1842, 0.9418]], "relaxed_in": "r²SCAN+rVV10", "starting_structure": "a measured one from the Crystallography Open Database"}, "ground_state": {"method": "r²SCAN+rVV10", "program": "dft", "energy_above_hull_meV_per_atom": 290, "magnetic_order": "none"}, "notes_on_the_results": {"notes": ["By Löwdin's projections, N1's p orbital along the axis of Vzz holds 1.59 electrons, and the two across it 1.18 each on average; N3's p orbital along the axis of Vzz holds 1.53 electrons, and the two across it 1.18 each on average; N4's p orbital along the axis of Vzz holds 1.67 electrons, and the two across it 1.28 each on average. These counts move charge from anions to cations, so they compare only between sites with like neighbours, and to about 0.03 electron. In our tests such counts followed large changes of a gradient, but not always those of about 10%.", "Where the asymmetry is near 1, Vzz's sign and axis say little.", "The remaining notes are on the crystal's structure and ground state.", "Its volume ends 6% smaller than in the measured structure from which it began. The calculation leaves out thermal and zero-point expansion."]}, "run_times": {"this_property": ["r²SCAN+rVV10 single point with electric field gradients (64 atoms, 72 k-points): 20 s on 16 vCPUs (AMD EPYC).", "r²SCAN+rVV10 single point (64 atoms, 72 k-points): 73 s on 16 vCPUs (Intel Xeon).", "Together these used 25 vCPU-minutes."]}}